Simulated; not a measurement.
{"property": "capture of carriers at a defect's level", "host": "wurtzite AlN", "formula": "AlN", "space_group": "P6_3mc", "defect": "Ga on a site of Al next to a vacancy of N", "symbol": "Ga_Al–v_N", "level": "(+3/+2)", "series": ["Capture at the levels of Ga_Al–v_N in wurtzite AlN", "Capture at the (+3/+2) level of Ga_Al in wurtzite AlN, alone and with a neighbouring defect", "Capture at the (+3/+2) level of v_N in wurtzite AlN, alone and with a neighbouring defect"], "method": "Every value is calculated by DFT, and not measured, in our plane-wave PAW DFT code. Each is under its method's name: the screened hybrid HSE06; DD-r²SCAN, which is r²SCAN with a share of 1/ε∞ = 0.236 of unscreened exact exchange; the middle-range hybrid HISS; or plain r²SCAN, whose gap is too narrow. The cell has 160 sites, on r²SCAN's lattice, with one mean-value k-point and smooth cutoffs centred on 480 eV (HSE06 and HISS) and 510 eV (DD-r²SCAN and r²SCAN). Each charge's start came from a search of many sites, shapes and spins in r²SCAN and HSE06, on an earlier build. HSE06 relaxed those starts. To find two states that a downhill path joins, one charge's structure is then given the other charge and relaxed. Each method relaxed both states at those spins, and followed each along the line through the minima, with closed shells kept unpolarised. Lower electronic states were searched for at both minima's structures, and not at the other points. The points take a looser SCF tolerance than the default, which moved a test's energy by under 0.2 meV. Where the carrier leaves its orbital on the defect, the difference of the two curves is extended as a straight line. Levels have Kumagai and Oba's correction (Phys. Rev. B 89, 195205), and count from that method's own band edges. The ions beyond the cell are added, as a second vibration that a point charge displaces, to the relaxation energies, Huang–Rhys factors, light, barriers and cross-sections. Cross-sections follow Alkauskas, Yan and Van de Walle (Phys. Rev. B 90, 075202), on each method's anharmonic curves. All take HSE06's electron–phonon coupling with the bands within 26 meV of the edge, uncorrected for the cell's charge, and a point charge's Sommerfeld factor at HSE06's harmonic mean mass. That analysis is by our own code. There is no spin–orbit coupling, dispersion term, vibrational entropy or narrowing of the gap by vibrations.", "lab_check": {"result": "This kind missed most of the marks that were set before it was compared with measurements. Only its levels passed. The figures are HSE06's, mostly for Si, Ge and GaN, and no gate oxide or silicon nitride was checked.", "levels": "Passed in HSE06 and DD-r²SCAN, and missed in the other two. 55 of 57 were found, and missed by 0.13 eV on average (10% of the gap), and by up to 0.67. DD-r²SCAN's missed by 0.13, HISS's by 0.18 and r²SCAN's by 0.28. Differences within a host missed by 0.14 eV, which is 90% of their mean size, though those over 0.2 eV had the right sign in 93% of pairs. The only three in oxides (Ga₂O₃ and ZnO) were all about 0.4 eV too shallow (34 to 71% of their depth). HSE06's gaps of GaN and AlN are 8% too narrow, and the other hybrids' 5 to 16% too wide. Oxides' gaps may be further off.", "relaxation_energies": "Missed. 20 were too large by 0.17 eV on average (53% of the measured mean), as an offset and not a factor, and the other hybrids' were larger still. In GaN about 0.07 eV of that comes from how the measured ones are defined. Changes within a host were good to 28%, and those over 0.1 eV had the right sign in 96% of pairs. Ten phonon energies were 37% too low, largely as they leave out the ions beyond the cell.", "light": "Missed. All 16 energies were too low, by 0.45 eV on average (17%; DD-r²SCAN's missed by 12% and HISS's by 11%) and by up to 1.3 in ZnO, though changes over 0.2 eV within a host all had the right sign. Ten widths in GaN were within 11% on average, but their order was unreliable.", "cross_sections": "Missed badly. 30 of 44 got a value. The 16 that release under three times their relaxation energy were off by a median factor of 10, and by up to 10⁵. The other 14 were off by a median factor of about 6,000, and by up to 10¹⁰ or more, nearly all too low, as were all 7 at attractive centres.", "barriers": "Missed. The cross-sections' own had a value for only 11, which missed by 0.02 eV on average, or as much as their size. Of the 16 classical barriers on the curves, 8 were under 0.1 eV, and the rest were 0.12 to 2.3 eV. So a high barrier or a small cross-section here doesn't show that the real capture is slow."}, "known_error": "A random sample, of 69 levels of 25 defects, was repeated in HSE06 in a cell about twice as large, at one k-point. In gaps over 2 eV the levels moved by 0.3% of the gap on average, the relaxation energies by 1.5% of their mean and the barriers by 5% of theirs. In narrower gaps those were 1.3%, 7% and 27%, the last mostly in a few cases. Cross-sections typically moved under twofold, but at worst by over 10⁵ (in Ge). By the later, fuller set of those repeats, about one in nine distances between the minima, and one in seven Huang–Rhys factors, moved by 10% or more. Searching 26 crossings in all coordinates changed their barriers by about 20% of their mean, and lowered 5 by over 0.1 eV. In a small cell, VASP's HSE06 repeated 172 sums of the two relaxation energies to 0.3% of their mean in the wider gaps, and to 0.5% in the narrower. In one more it ended in another electronic state, and was 55% higher. A barrier that rests on an extended curve is rough. Searching 61 defects again, with three times the random moves, found a lower state at 7 of their 183 stable charges (4%).", "definitions": "Q is the mass-weighted distance along the straight line from the higher charge's minimum (x = 0) to the lower's (x = 1). A charge's relaxation energy is its energy at the other's structure above its own minimum. Its phonon energy is from the cell's curvature along Q about that minimum, and its Huang–Rhys factor counts the phonons in its relaxation. A barrier on the curves is the least classical energy at which the two states meet, with the carrier at its band's edge. Tunnelling or a crossing off the line can make a real activation energy far lower, and a repulsive centre's field adds to it. Marcus's is (released − λ)²/4λ, for the mean relaxation energy λ, where the two are within twofold. A capture is inverted if it releases more than the final charge's relaxation energy. Light's energies are vertical ones, between the level and that band's edge. They're given where they lie in the gap and both charges keep the carrier on the defect, and don't show that it glows. A width is at half height, for a Gaussian. It takes one vibration along the line for all those in the cell, and so is narrower than they would give wherever soft and stiff ones both take part. A cross-section is for direct capture by many phonons alone, into one final structure, and is the coefficient over √(3kT/m), with the density-of-states mass. It leaves out capture through excited or hydrogen-like states, other vibrations, Auger capture and light, so a real one can be far larger. The carrier is taken to be in its band, though many oxides trap holes by themselves. A host's atom between the sites, with an empty site beside it, has sometimes just swung aside by about 1 Å, with its bonds whole. A small v is a vacancy.", "band_gap_eV": {"HSE06": 5.59, "DD-r²SCAN": 6.65, "HISS": 6.62, "r²SCAN": 4.91}, "level_above_valence_band_eV": {"HSE06": 0.84, "DD-r²SCAN": 1.28, "HISS": 1.33, "r²SCAN": 0.2}, "distance_between_the_minima_u½Å": {"HSE06": 2.97, "DD-r²SCAN": 2.91, "HISS": 2.91, "r²SCAN": 2.91}, "longest_move_of_an_atom_Å": {"HSE06": 0.25, "DD-r²SCAN": 0.26, "HISS": 0.25, "r²SCAN": 0.25}, "part_of_each_relaxation_energy_from_ions_beyond_the_cell_eV": 0.2, "states": [{"charge": 3, "net_spin_μB": 0, "structure_in_HSE06": "One Ga lies 0.40 Å from a 4-fold site of Al, with 3 N at 1.85 to 1.87 Å. A 4-fold site of N is empty, 2.29 Å from the Ga. Of the host's other atoms, these have drawn together: Al–N from 3.08 to 2.19 Å.", "relaxation_energy_eV": {"HSE06": 1.07, "DD-r²SCAN": 1.13, "HISS": 1.18, "r²SCAN": 0.98}, "phonon_energy_meV": {"HSE06": 29, "DD-r²SCAN": 30, "HISS": 31, "r²SCAN": 28}, "Huang_Rhys_factor": {"HSE06": 32.0, "DD-r²SCAN": 33.0, "HISS": 34.0, "r²SCAN": 29.0}}, {"charge": 2, "net_spin_μB": 1, "structure_in_HSE06": "One Ga lies on a 4-fold site of Al, with 3 N at 1.89 to 1.90 Å. A 4-fold site of N is empty, 2.03 Å from the Ga.", "relaxation_energy_eV": {"HSE06": 1.19, "DD-r²SCAN": 1.22, "HISS": 1.26, "r²SCAN": 1.13}, "phonon_energy_meV": {"HSE06": 32, "DD-r²SCAN": 33, "HISS": 34, "r²SCAN": 31}, "Huang_Rhys_factor": {"HSE06": 33.0, "DD-r²SCAN": 33.0, "HISS": 33.0, "r²SCAN": 32.0}}], "electron_capture": {"reaction": "Ga_Al–v_N(+3) + e⁻ → Ga_Al–v_N(+2)", "centre": "attractive", "energy_released_eV": {"HSE06": 4.76, "DD-r²SCAN": 5.37, "HISS": 5.29, "r²SCAN": 4.71}, "barrier_rests_on_an_extended_curve_in": "HSE06, DD-r²SCAN, HISS and r²SCAN", "barrier_on_the_curves_eV": {"HSE06": "over 2.5", "DD-r²SCAN": "over 2.5", "HISS": "over 2.5", "r²SCAN": "over 2.5"}, "Marcus's_barrier_eV": {"HSE06": "over 2.5", "DD-r²SCAN": "over 2.5", "HISS": "over 2.5", "r²SCAN": "over 2.5"}, "emitted_light_eV": {"HSE06": 3.56, "DD-r²SCAN": 4.15, "HISS": 4.04, "r²SCAN": 3.58}, "its_width_at_0_K_eV": {"HSE06": 0.54, "DD-r²SCAN": 0.55, "HISS": 0.55, "r²SCAN": 0.53}, "absorbed_light_that_frees_the_carrier_eV": {"DD-r²SCAN": 6.49, "HISS": 6.47}, "doubts_on_the_cross_section": "In HSE06 the capture releases over three times its relaxation energy, where one vibration gives far too little, and other routes usually take over. An attractive centre often captures much faster through its hydrogen-like states.", "direct_multiphonon_cross_section_at_300_K_cm²": {"HSE06": "under 1e-24", "DD-r²SCAN": "under 1e-24", "HISS": "under 1e-24", "r²SCAN": "under 1e-24"}, "in_HSE06": {"coupling_eV_per_u½Å": 0.063, "coupling_taken_at": "Ga_Al–v_N(+2)", "Sommerfeld_factor_at_300_K": 33.0}}, "hole_capture": {"reaction": "Ga_Al–v_N(+2) + h⁺ → Ga_Al–v_N(+3)", "centre": "repulsive", "energy_released_eV": {"HSE06": 0.84, "DD-r²SCAN": 1.28, "HISS": 1.33, "r²SCAN": 0.2}, "barrier_on_the_curves_eV": {"HSE06": 0.02, "DD-r²SCAN": 0.01, "HISS": 0.01}, "Marcus's_barrier_eV": {"HSE06": 0.02, "DD-r²SCAN": 0.0, "HISS": 0.0, "r²SCAN": 0.18}, "emitted_light_eV": {"DD-r²SCAN": 0.15, "HISS": 0.14}, "absorbed_light_that_frees_the_carrier_eV": {"HSE06": 2.03, "DD-r²SCAN": 2.5, "HISS": 2.58, "r²SCAN": 1.33}, "doubts_on_the_cross_section": "The coupling along the line is very weak, as it is where symmetry forbids it, so other vibrations, or a band just past the edge, may carry the capture. A point charge overstates the repulsion of so heavy or weakly screened a carrier.", "direct_multiphonon_cross_section_at_300_K_cm²": {"HSE06": 8e-22, "DD-r²SCAN": 1.2e-21, "HISS": 1.1e-21, "r²SCAN": 1.3e-24}, "its_range_among_the_hybrids_in_decades": 0.2, "in_HSE06": {"coupling_eV_per_u½Å": 0.0037, "coupling_taken_at": "Ga_Al–v_N(+3)", "Sommerfeld_factor_at_300_K": 4.3e-06, "coefficient_at_300_K_cm³_per_s": 7.4e-15, "cross_section_cm²": {"150 K": 2.1e-23, "450 K": 4.2e-21}, "its_activation_energy_near_300_K_eV": 0.12}}, "agreement_between_methods": {"the_level_lies": {"in the gap's lower half": "HSE06, DD-r²SCAN, HISS and r²SCAN"}, "the_lower_barrier_on_the_curves_is": {"the hole's": "HSE06, DD-r²SCAN, HISS and r²SCAN"}, "the_electron's_capture_is": {"inverted": "HSE06, DD-r²SCAN, HISS and r²SCAN"}, "the_hole's_capture_is": {"not inverted": "HSE06 and r²SCAN", "inverted": "DD-r²SCAN and HISS"}, "range_of_λ_among_the_hybrids_as_percent_of_its_mean": 7}, "atoms_in_HSE06": {"orbital_that_takes_the_carrier": "By Löwdin's projections at x = 0.5 and one k-point, which can make like atoms differ, it has 21% on Ga1 (mostly p), 16% on Al1 (mostly p) and 16% on Al2 (mostly p), and 3% on the half of the atoms that is furthest from the defect.", "bonds_and_near_distances_that_change_most_Å_from_+3_to_+2": ["Ga1–Al2 3.799 → 3.391", "Al1–Ga1 3.787 → 3.388", "Al1–Al2 3.832 → 3.458", "Al3–N4 2.192 → 2.426", "Al4–Al3 2.633 → 2.734", "Al5–Al3 2.636 → 2.735", "Al6–Al3 2.633 → 2.733", "N1–Ga1 1.850 → 1.891", "N2–Ga1 1.851 → 1.892"], "shortest_distances_between_a_vacancy's_neighbours_Å": ["Al–Ga 3.79 → 3.39 (3.11 in the perfect crystal)", "Ga–Al 3.80 → 3.39 (3.11 in the perfect crystal)", "Al–Al 3.83 → 3.46 (3.11 in the perfect crystal)", "Al–Ga 3.98 → 3.63 (3.07 in the perfect crystal)", "Al–Al 4.01 → 3.69 (3.07 in the perfect crystal)", "Al–Al 4.02 → 3.69 (3.07 in the perfect crystal)"], "columns": "atom | place at x = 0, in Å from the defect's middle | move to x = 1, in Å | moments at x = 0 and 1, in μB | Bader charges likewise", "nearest_atoms": ["Ga1 | -0.94 0.55 0.36 | 0.21 -0.12 -0.07 | 0.00 0.19 | 1.58 1.30", "N1 | -0.61 2.21 -0.39 | 0.00 -0.02 0.01 | 0.00 0.03 | -2.20 -2.23", "N2 | -2.21 -0.58 -0.39 | 0.01 0.01 0.01 | 0.00 0.03 | -2.20 -2.23", "N3 | -0.61 0.35 2.18 | 0.00 0.00 0.00 | 0.00 0.04 | -2.21 -2.23", "Al1 | 2.85 0.56 0.37 | -0.19 -0.10 -0.06 | 0.00 0.16 | 2.42 2.25", "Al2 | 0.94 -2.76 0.37 | -0.01 0.22 -0.06 | 0.00 0.16 | 2.42 2.25", "Al3 | 0.94 -0.55 -2.98 | -0.01 0.00 0.18 | 0.00 0.06 | 2.46 2.43", "N4 | 0.94 -0.54 -5.18 | 0.00 0.00 -0.05 | 0.00 0.00 | -2.51 -2.50", "Al4 | 2.58 0.40 -4.81 | -0.03 -0.01 0.01 | 0.00 0.00 | 2.48 2.48", "Al5 | 0.94 -2.44 -4.81 | 0.00 0.04 0.01 | 0.00 0.00 | 2.48 2.48", "Al6 | -0.70 0.40 -4.82 | 0.02 -0.01 0.01 | 0.00 0.00 | 2.48 2.48"]}, "curves_in_HSE06": {"columns": "x | Q in u½Å | the cell's energy in eV above its own minimum, of Ga_Al–v_N(+3) | of Ga_Al–v_N(+2). Brackets mark a point that the curve leaves out, as one charge's electrons are changing their state there or before it, and a dash one that wasn't obtained.", "points": ["-1.68 | -4.98 | 2.624 | (5.985)", "-1.25 | -3.70 | 1.411 | 4.562", "-0.82 | -2.44 | 0.604 | 3.104", "-0.40 | -1.18 | 0.141 | 1.886", "0.00 | 0.00 | 0.000 | 0.994", "0.25 | 0.74 | 0.055 | 0.570", "0.50 | 1.48 | 0.219 | 0.258", "0.75 | 2.23 | 0.492 | 0.066", "1.00 | 2.97 | 0.871 | 0.000", "1.37 | 4.06 | 1.604 | 0.147", "1.74 | 5.16 | (2.503) | 0.605", "2.12 | 6.29 | (3.372) | 1.392", "2.54 | 7.54 | – | 2.291"]}, "host_crystal": {"primitive_cell_Å": ["3.1071 0.0000 0.0000", "-1.5536 2.6908 0.0000", "0.0000 0.0000 4.9789"], "supercell_matrix": [[-4, 0, 0], [1, -2, 2], [2, 5, 0]], "nearest_image_Å": 12.4, "means_over_directions_in_r²SCAN": {"optical_permittivity": 4.24, "static_permittivity": 8.23, "mean_longitudinal_optical_phonon_meV": 113}, "masses_of_one_band_and_valley_in_HSE06": {"electron": {"density_of_states": 0.3, "harmonic_mean": 0.3}, "hole": {"density_of_states": 1.6, "harmonic_mean": 0.64}}}, "run_times": ["HSE06 relaxation and search for lower electronic states in our DFT code, 3 runs (159 atoms): 19 s each on one H100.", "HSE06 in our DFT code: both charges' relaxations, the points of both curves, and the searches for lower electronic states (159 atoms): 117 s on one H100.", "HSE06 relaxation of the perfect supercell, and band edges in the primitive cell, in our DFT code (160 atoms): 16 s on one H200.", "HSE06 electron–phonon couplings with the band edges in our DFT code (159 atoms): 94 s on one H100.", "DD-r²SCAN in our DFT code: both charges' relaxations, the points of both curves, and the searches for lower electronic states (159 atoms): 172 s on one H100.", "DD-r²SCAN relaxation of the perfect supercell, and band edges in the primitive cell, in our DFT code (160 atoms): 17 s on one H200.", "HISS in our DFT code: both charges' relaxations, the points of both curves, and the searches for lower electronic states (159 atoms): 167 s on one H100.", "HISS relaxation of the perfect supercell, and band edges in the primitive cell, in our DFT code (160 atoms): 34 s on one H200.", "r²SCAN in our DFT code: both charges' relaxations, the points of both curves, and the searches for lower electronic states (159 atoms): 488 s on 32 vCPUs (AMD EPYC 9755).", "r²SCAN relaxation of the perfect supercell, and band edges in the primitive cell, in our DFT code (160 atoms): 12 s on one H200."]}